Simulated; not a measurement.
{"formula": "La3NiGa3Ge2", "space_group": "P-62m", "property": "electric field gradients and quadrupole couplings", "method": {"name": "r²SCAN", "program": "our DFT code", "known_error": "In our tests on 74 crystals, 83 quadrupole couplings of various elements lay typically 10% from the measured ones, and within 25% four times in five, though small ones can be far off."}, "notes": ["The gradients are for atoms at rest. Vzz is the tensor's principal value of largest size. A coupling is the size of eQVzz/h, for the isotope's tabulated quadrupole moment Q (Stone, IAEA, INDC(NDS)-0833, 2021).", "The gradient at Ni is less sure than the known error says. In our repeats of gradients over 0.3 × 10²¹ V/m² that passed our other checks, our DFT code's and VASP's sizes differed by over a quarter at 17 of 48 sites of Ni and 12 of 44 of Ir, against 4% of all others."], "caution": "Some of these results are doubtful; see the notes after them.", "values": {"sites": {"La": {"Vzz_1e21_V_per_m2": 6.3, "asymmetry": 0.6, "isotope": "139La", "quadrupole_coupling_size_MHz": 31.4, "highest_NQR_line_MHz": 6.47}, "Ni": {"Vzz_1e21_V_per_m2": 1.58, "asymmetry": 0.0, "isotope": "61Ni", "quadrupole_coupling_size_MHz": 6.19, "highest_NQR_line_MHz": 3.09}, "Ga": {"Vzz_1e21_V_per_m2": -6.46, "asymmetry": 0.37, "Vzz_axis": "along c", "isotope": "69Ga", "quadrupole_coupling_size_MHz": 26.7, "highest_NQR_line_MHz": 13.7}, "Ge": {"Vzz_1e21_V_per_m2": -15.6, "asymmetry": 0.0, "isotope": "73Ge", "quadrupole_coupling_size_MHz": 73.9, "highest_NQR_line_MHz": 12.3}}}, "structure": {"cell": {"a": 7.3, "c": 4.329}, "sites": [["La", "3f", 0.3969, 0, 0], ["Ni", "1a", 0, 0, 0], ["Ga", "3g", 0.7824, 0, 0.5], ["Ge", "2d", "1/3", "2/3", 0.5]], "relaxed_in": "r²SCAN", "starting_structure": "a calculated one from the Alexandria database"}, "ground_state": {"method": "r²SCAN", "program": "our DFT code", "energy_above_hull_meV_per_atom": 107, "magnetic_order": "none"}, "notes_on_the_results": {"notes": ["By Löwdin's projections, Ga's p orbital along the axis of Vzz holds 0.86 electrons, and the two across it 0.65 each on average. These counts move charge from anions to cations, so they compare only between sites with like neighbours, and to about 0.03 electron. In our tests such counts followed large changes of a gradient, but not always those of about 10%.", "At La, Ni and Ge, a coarser mesh of k-points may change the gradient by up to a quarter, or by 0.04 × 10²¹ V/m² where it is small."]}, "run_times": {"this_property": ["Our DFT code, r²SCAN single point with electric field gradients (9 atoms, 2,299 k-points): 32 s on 16 vCPUs (AMD EPYC).", "Our DFT code, r²SCAN single point with electric field gradients (9 atoms, 1,215 k-points): 76 s on 4 vCPUs (Intel Xeon).", "Our DFT code, r²SCAN single point (9 atoms, 588 k-points): 50 s on 4 vCPUs (Intel Xeon).", "Together these used 17 vCPU-minutes."]}}